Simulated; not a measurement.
{"formula": "Ba2PdGe", "space_group": "Amm2", "property": "orbital make-up of the electronic states", "method": {"name": "r²SCAN, with Löwdin's projections of the states", "program": "our DFT code", "known_error": "In our tests on 61 crystals, our DFT code and VASP agreed within 0.05 eV on a centre and 1 point on a share nine times in ten, but another choice of orbitals often changes a share by 10 to 60% of itself, and typically moves a centre by 0.1 eV, or by 0.3 for an early metal's d and 0.7 for a metal's p."}, "notes": ["Our DFT code projects the states on free atoms' orbitals, made orthogonal by Löwdin's method, and our own script averages over energy, so counts and shares are approximate.", "A shell's centre is the mean energy of the middle 80% of its filled states, over all its element's atoms, and its marks are the means around their 10% and 90% points. Its count includes its share of the bonds, so a formally empty shell has one too.", "Energies are from the Fermi level, and states are counted down to −12 eV, or −17 for Ba 5p, Ge 4s and Ge 4p. A shell may have gaps between its marks, so its centre is a mean and needn't be a level. Weight in a distant band can pull a mark far out, and the centre too.", "Densities of states are of both spins, and are converged to about 5%, except beside narrow peaks and in dips. Those at the Fermi level are averaged over about 0.1 eV, so beside a steep edge they take in its tail.", "The rest of the states lies in shells that aren't named, such as most elements' outer s, or in no orbital, as between the atoms. Most metals' empty p shells aren't projected on, so their neighbours' counts and shares take in part of that weight.", "The empty d shell of Ba is projected on for the shares, and not for the counts.", "The d shell of Ba is wide enough to take in part of the neighbours' states, so its weight at the Fermi level can be too high.", "These states are calculated without spin–orbit coupling, which would split Ba 5p."], "caution": "The crystal's structure or ground state is in some doubt; see the notes after the results.", "structure": {"cell": {"a": 4.702, "b": 5.046, "c": 10.951}, "sites": [["Ba", "2a", 0, 0, 0], ["Ba", "2b", 0.5, 0, 0.2939], ["Pd", "2a", 0, 0, 0.6912], ["Ge", "2b", 0.5, 0, 0.604]], "relaxed_in": "r²SCAN", "starting_structure": "a calculated one from the Open Quantum Materials Database"}, "values": {"filled_shells": {"Ba 5p": {"electrons_per_atom": 6.0, "centre_eV": -14.15, "lower_mark_eV": -14.5, "upper_mark_eV": -13.9}, "Pd 4d": {"electrons_per_atom": 9.5, "centre_eV": -2.89, "lower_mark_eV": -3.5, "upper_mark_eV": -2.0}, "Ge 4s": {"electrons_per_atom": 1.7, "centre_eV": -8.01, "lower_mark_eV": -8.4, "upper_mark_eV": -4.9}, "Ge 4p": {"electrons_per_atom": 3.9, "centre_eV": -1.63, "lower_mark_eV": -3.9, "upper_mark_eV": -0.3}}, "states_at_the_fermi_level_per_eV_per_atom": 0.4, "mean_states_per_eV_per_atom_in_ranges_from_the_fermi_level": {"−1.5 to 0 eV": 0.66, "−0.3 to 0 eV": 0.5, "0 to 0.3 eV": 0.44, "0 to 1.5 eV": 0.76}, "shares_at_the_fermi_level_percent": {"Ba 5d": 49, "Ge 4p": 28, "Pd 4d": 11, "the rest": 13}, "states_at_the_fermi_level_per_eV_per_atom_of_its_element": {"Ba 5d": 0.39, "Pd 4d": 0.17, "Ge 4s": 0.006, "Ge 4p": 0.44}}, "ground_state": {"method": "r²SCAN", "program": "our DFT code", "energy_above_hull_meV_per_atom": 43, "magnetic_order": "none"}, "notes_on_the_results": {"notes": ["Within 1.5 eV of the Fermi level the density of states, per eV and atom and averaged over about 0.1 eV, is highest (1.36) at +1.40 eV. Within 1.5 eV of the Fermi level it is lowest (0.18) at the lower end of that range.", "The remaining notes are on the crystal's structure and ground state.", "Another structure of this formula, one from Alexandria in space group R3m, lies 13 meV per atom below the crystal."]}, "run_times": {"this_property": ["Our DFT code, r²SCAN single point with density of states, 2 runs (4 atoms, 8×8×8 k-mesh, 14×14×14 k-mesh for the density of states): 27 to 29 s each on 16 vCPUs (AMD EPYC).", "Of these, the runs added for the analysis of the shells (methods run: r²SCAN) used 7.7 vCPU-minutes.", "Of these, the runs added for the analysis of the Fermi level (methods run: r²SCAN) used 7.2 vCPU-minutes.", "A calculation may also rest on runs that weren't added for it."]}}